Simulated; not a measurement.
{"formula": "Co2P", "space_group": "Pnma", "property": "magnetic ground state among collinear orders", "method": {"name": "r²SCAN", "program": "dft", "known_error": "On metals of V to Ni other than oxides and halides in our tests, it told rightly whether a magnet has a net moment or is an antiferromagnet in 82 of 96, made strong magnets' net moments 14% too large on average, and gave moments to 13 of 22 that have no magnetic order. Its competing phases and elements may have used one too. Put on one zero, their energies agreed within 0.13 meV per atom in nine of ten, but about one magnetic run in fifty ended in another state."}, "notes": ["The moments are spins alone, and a site's is that within a sphere whose radius is about 0.4 of its atom's shortest bond.", "A label such as Co1 counts that element's sites, in the structure's order.", "A real form can lie above another if it is made at high pressure or temperature. DFT can also misrank two forms, as r²SCAN puts rutile above anatase, and hcp Co above bcc.", "r²SCAN puts the magnetic metals Cr, Fe and Co too low in energy beside many of their compounds, so one that has been made can seem unstable, most of all where that element is among its competing phases.", "r²SCAN can give a metal moments that are too large, or that the real one lacks, and can choose the wrong order."], "caution": "Some of these results are doubtful; see the notes after them.", "values": {"magnetic_order": "antiferromagnetic", "kind_of_order_is_decided_in_this_method": true, "net_moment_μB_per_formula_unit": 0.0, "site_moments_μB": {"Co1": [1.22, -1.22], "Co2": [0.3, -0.3, 0.01, -0.01]}, "list_of_orders_from_another_structure_or_filling": [{"order": "spins opposed in half of the Co2–Co2 pairs at 2.50 Å, 1/3 of the Co1–Co2 pairs at 2.61 Å, half of the Co1–Co1 pairs at 2.65 Å, half of the Co1–Co2 pairs at 2.67 Å and half of the Co1–Co1 pairs at 3.10 Å", "energy_meV_per_magnetic_atom": -14.4}, {"order": "spins opposed in none of the Co2–Co2 pairs at 2.50 Å, none of the Co1–Co2 pairs at 2.61 Å, none of the Co1–Co1 pairs at 2.65 Å, all of the Co1–Co2 pairs at 2.67 Å and all of the Co1–Co1 pairs at 3.10 Å", "energy_meV_per_magnetic_atom": -13.8}, {"order": "parallel spins", "energy_meV_per_magnetic_atom": 0}, {"order": "spins opposed in all of the Co2–Co2 pairs at 2.50 Å, none of the Co1–Co2 pairs at 2.61 Å, none of the Co1–Co1 pairs at 2.65 Å, half of the Co1–Co2 pairs at 2.67 Å and half of the Co1–Co1 pairs at 3.10 Å", "energy_meV_per_magnetic_atom": 2.3}, {"order": "the ground state's order (spins opposed in none of the Co2–Co2 pairs at 2.50 Å, 1/3 of the Co1–Co2 pairs at 2.61 Å, all of the Co1–Co1 pairs at 2.65 Å, none of the Co1–Co2 pairs at 2.67 Å and half of the Co1–Co1 pairs at 3.10 Å)", "energy_meV_per_magnetic_atom": 7.2}]}, "structure": {"cell": {"a": 5.737, "b": 3.455, "c": 6.435}, "sites": [["Co", "4c", 0.0374, 0.25, 0.1673], ["Co", "4c", 0.1397, 0.25, 0.5656], ["P", "4c", 0.2597, 0.25, 0.878]], "relaxed_in": "r²SCAN", "starting_structure": "a measured one from the Crystallography Open Database"}, "ground_state": {"method": "r²SCAN", "program": "dft", "energy_above_hull_meV_per_atom": 50}, "notes_on_the_results": {"notes": ["By their coarse meshes of k-points, the list's energies can be several meV off.", "The runs in the list of orders had another structure, spin state or filling of the orbitals than the ground state, so their energies don't measure the coupling of its spins.", "The crystal lies 50 meV per atom above another structure of this formula, one built by analogy with a form of Rh₂P, in space group Fm-3m.", "Spins are opposed in all of the Co1–Co1 pairs at 2.79 Å and in half at 3.06 Å. The spins form (101) layers 1.4 to 2.8 Å apart, two up and two down.", "This is the lowest state found from 14 collinear starts. The list's distances and energies, per magnetic atom, are from rougher runs with fewer k-points, on the structure to which parallel spins first relaxed. With the two compared states relaxed and with the full k-points, this state lies 29 meV per magnetic atom below parallel spins. The order that is lowest in the list ends 16.2 meV per magnetic atom above this one. The list leaves out further states, from +2.5 up. The atoms that count as magnetic here are half of the Co.", "Parallel spins gain 31 meV per magnetic atom in another structure, to which an opposed order led, and the comparison allows for that.", "In its magnetic order, a distortion shifts atoms by up to 0.01 Å, which is averaged out in the structure that is given."]}}